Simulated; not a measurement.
{"formula": "Ba2HfSnO6", "space_group": "Fm-3m", "property": "Seebeck coefficient against doping and temperature", "of": {"carriers": "electrons"}, "method": {"name": "Boltzmann equation at a constant relaxation time, on r²SCAN's bands with spin–orbit coupling", "program": "The DFT code and BoltzTraP2 26.3.1", "known_error": "In our only tests with gaps over 1 eV in r²SCAN, on three oxides and TiCoSb, whose gaps reach 2.2 eV, it fell short of all 14 measured coefficients, typically by a third."}, "notes": ["BoltzTraP2 interpolated the bands from 64 k-points that symmetry leaves distinct, and misses further points near the edges by about 1 meV.", "Each mass is that of one parabolic band with as many electrons and the same conductivity or Seebeck coefficient.", "While one sign of carrier conducts, the coefficient depends on how the relaxation time changes with energy, and not on its length. The second set of values has scattering in proportion to the density of states, which in doped crystals missed measurements by more, nearly always falling short, and sometimes had the wrong sign.", "Doping only moves the Fermi level in the static crystal's bands, which is crude at 10²¹ per cm³. Phonon drag and polarons are left out, and whether the crystal can be so doped or so heated isn't calculated.", "The remaining notes are on the crystal's structure and ground state.", "The gap in r²SCAN is typically 20 to 30% too narrow, by our tests."], "structure": {"cell": {"a": 8.304}, "sites": [["Ba", "8c", 0.25, 0.25, 0.25], ["Hf", "4a", 0, 0, 0], ["Sn", "4b", 0.5, 0.5, 0.5], ["O", "24e", 0.2505, 0, 0]], "relaxed_in": "r²SCAN", "starting_structure": "a calculated one from the Alexandria database"}, "values": {"net_doping_per_cm3": [1e+18, 1e+19, 1e+20, 1e+21], "seebeck_coefficient_microvolt_per_K": {"300 K": [-394, -215, -116, -37], "600 K": [-551, -359, -196, -71], "900 K": [-634, -437, -252, -102]}, "seebeck_coefficient_with_scattering_by_density_of_states_microvolt_per_K": {"300 K": [-314, -130, -24, -15], "600 K": [-424, -232, -84, -28], "900 K": [-506, -310, -140, -40]}, "conductivity_over_relaxation_time_1e18_per_ohm_m_s": {"300 K": [0.071, 0.69, 6.2, 49], "600 K": [0.063, 0.62, 5.8, 47], "900 K": [0.056, 0.56, 5.4, 44]}, "fermi_level_above_the_conduction_band_bottom_eV": {"300 K": [-0.05, 0.02, 0.13, 0.36], "600 K": [-0.17, -0.05, 0.1, 0.35], "900 K": [-0.33, -0.15, 0.04, 0.33]}, "conductivity_mass_in_electron_masses": {"300 K": [0.4, 0.41, 0.46, 0.58], "600 K": [0.45, 0.46, 0.48, 0.6], "900 K": [0.5, 0.51, 0.52, 0.63]}, "seebeck_mass_in_electron_masses": {"300 K": [0.46, 0.51, 0.93, 1.2], "600 K": [0.78, 0.81, 0.99, 1.2], "900 K": [0.99, 1.0, 1.1, 1.2]}, "highest_power_factor_over_relaxation_time_1e10_W_per_m_K2_s": {"300 K": 9.2, "600 K": 28, "900 K": 49}, "doping_at_that_power_factor_per_cm3": {"300 K": 2e+20, "600 K": 4e+20, "900 K": 6e+20}, "seebeck_coefficient_at_that_power_factor_microvolt_per_K": {"300 K": -89, "600 K": -119, "900 K": -135}, "with_a_coefficient_of_at_least_100_microvolt_per_K": {"highest_power_factor_over_relaxation_time_1e10_W_per_m_K2_s": {"300 K": 9.0}, "doping_at_that_power_factor_per_cm3": {"300 K": 1e+20}, "seebeck_coefficient_at_that_power_factor_microvolt_per_K": {"300 K": -101}}, "gap_of_these_bands_eV": 4.85}, "ground_state": {"method": "r²SCAN", "program": "dft", "energy_above_hull_meV_per_atom": 0, "magnetic_order": "none"}, "notes_on_the_results": {"notes": ["The bands have a gap of 4.85 eV, against a gap of 4.85 eV without spin–orbit coupling.", "Within 0.3 eV of their bottom, the conduction bands have minima at Γ (one valley) and at X (3 valleys, 0.11 eV higher). Valleys with a barrier of under 15 meV between them count as one.", "The highest power factor is sought among the dopings of 10¹⁷ to 10²¹ per cm³ that give the coefficient the carriers' own sign, and leave the Fermi level within 0.5 eV of the gap. At 300 K its coefficient is under 100 μV/K in size, so the carriers' own conduction of heat would leave a poor thermoelectric."]}, "run_times": {"this_property": ["r²SCAN+SOC single point with band energies, 2 runs (10 atoms, 4×4×4 k-mesh): 14 s (bands at 10 k-points) and 18 s (bands at 20 k-points) on 4 vCPUs (AMD EPYC).", "r²SCAN+SOC single point with band energies (10 atoms, 4×4×4 k-mesh, bands at 58 k-points): 13 s on 16 vCPUs (AMD EPYC).", "BoltzTraP2, band interpolation and Boltzmann transport (10 atoms, 15 bands, 64 irreducible k-points): 7 s on 4 vCPUs (Intel Xeon).", "BoltzTraP2, band interpolation and search for valleys (10 atoms, 15 bands, 64 irreducible k-points): 4 s on 4 vCPUs (Intel Xeon).", "Together these used 6.3 vCPU-minutes."]}}